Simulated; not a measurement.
{"formula": "CsHgTe2", "space_group": "Cccm", "property": "Bader charges", "method": {"name": "r²SCAN+rVV10, with Bader's analysis of the density", "program": "our DFT code", "known_error": "In our tests on over 100 crystals, our DFT code's and VASP's mean charges of an element differed by 0.01 e in the median, and by about 0.3 e at most, in perchlorates, where our DFT code's match a calculation with all the electrons."}, "notes": ["A Bader charge is not an oxidation state: in a salt it's usually smaller, and in an alloy it also counts how the atoms share the space.", "Our own script averages the atoms' charges, and gives any maximum of the density on a bond between two like atoms of a non-metal or metalloid to those atoms.", "Electrons between the atoms, as in an electride, count as an atom's unless the density has a maximum there.", "The values leave out spin–orbit coupling."], "caution": "The crystal's structure or ground state is in some doubt; see the notes after the results.", "values": {"mean_charges_e": {"Cs": 0.79, "Hg": 0.03, "Te": -0.41}, "mean_basin_volumes_Å3": {"Cs": 40.5, "Hg": 27.4, "Te": 48.1}}, "structure": {"cell": {"a": 7.481, "b": 11.797, "c": 7.507}, "sites": [["Cs", "4e", 0.25, 0.25, 0], ["Hg", "4a", 0, 0, 0.25], ["Te", "8l", 0.221, 0.8822, 0]], "relaxed_in": "r²SCAN+rVV10", "starting_structure": "a calculated one from the Alexandria database"}, "ground_state": {"method": "r²SCAN+rVV10", "program": "our DFT code", "energy_above_hull_meV_per_atom": 110, "magnetic_order": "none"}, "notes_on_the_results": {"notes": ["The remaining notes are on the crystal's structure and ground state.", "The crystal's relaxation moved far from the starting structure."]}, "run_times": {"this_property": ["Our DFT code, r²SCAN+rVV10 single point with Bader charges (8 atoms, 300 k-points): 17 s on 16 vCPUs (Intel Xeon)."]}}